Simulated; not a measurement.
{"formula": "Hf2TiFe3", "space_group": "P4/mmm", "property": "magnetocrystalline anisotropy and orbital moments", "method": {"name": "r²SCAN with spin–orbit coupling, in the projected form, by second variation, summed by tetrahedra", "program": "dft", "known_error": "On 20 ferromagnetic metals in our tests, given their measured structures and orders, it had the measured easy direction for 16 and the anisotropy constant within a factor of two for 10, but another order can reverse its sign. r²SCAN has no unique form for spins that can tilt. On 60 random magnets with small cells, in the DFT code but with smearing, older PAW data and coarser k-meshes, the spin–orbit part in its multicollinear form, which we trust less, differed from the projected form's by a median of 21%, and had the other sign for 6. In the projected form, second variation came within 10% of self-consistent runs for 56 of the 58 of those that had both."}, "notes": ["With so heavy an element, second variation can be a third off a self-consistent result.", "The anisotropy is for 0 K, and includes the dipolar energy. We haven't tested the orbital moments against measurements.", "The remaining notes are on the crystal's structure and ground state.", "r²SCAN puts the magnetic metals Cr, Fe and Co too low in energy beside many of their compounds, so one that has been made can seem unstable, most of all where that element is among its competing phases."], "caution": "The crystal's structure or ground state is in some doubt; see the notes after the results.", "structure": {"cell": {"a": 3.081, "c": 9.179}, "sites": [["Hf", "2g", 0, 0, 0.3284], ["Ti", "1a", 0, 0, 0], ["Fe", "1d", 0.5, 0.5, 0.5], ["Fe", "2h", 0.5, 0.5, 0.1565]], "relaxed_in": "r²SCAN", "starting_structure": "a calculated one from the Alexandria database"}, "values": {"anisotropy_constant_MJ_per_m3": 0.59, "anisotropy_energy_meV_per_magnetic_atom": 0.11, "easy_axis": "c", "direction_is_clear_of_the_k_point_error": true, "orbital_moments_μB": {"spins along c": {"Hf": -0.01, "Ti": -0.005, "Fe1": -0.007, "Fe2": 0.014}, "spins along a": {"Hf": -0.01, "Ti": -0.017, "Fe1": 0.004, "Fe2": 0.014}}}, "ground_state": {"method": "r²SCAN", "program": "dft", "energy_above_hull_meV_per_atom": 74, "magnetic_order": "ferrimagnetic", "kind_of_order_is_decided_in_this_method": false}, "notes_on_the_results": {"notes": ["In the calculated order, spins are opposed in all of the Fe2–Ti pairs at 2.61 Å and in none of the Fe2–Fe2 pairs at 2.87 Å. An element's sites are numbered as they come in the structure. The real crystal's pattern can be another.", "Spin–orbit coupling is added to the collinear state by second variation. In r²SCAN the spin moments within atomic spheres are Hf −0.08, Ti −0.56, Fe1 −0.50, Fe2 0.98 μB. The magnetic atoms are taken to be those of Ti and Fe2.", "The easy axis is c. Spins at right angles to it, along a, cost 0.107 meV per magnetic atom more, so K = 0.59 MJ/m³, to within about 0.09 from the k-points and how they are summed.", "In meV per magnetic atom, the energy along a less that along c is made of +0.099 from spin–orbit coupling in second variation with smearing, +0.010 from removing the smearing and −0.001 from the dipolar fields between the atoms (without a sample's shape). Half the change in each element's spin–orbit energy is Hf +0.122, Ti −0.021, Fe −0.009. That splits what two elements cause together equally between them, and would add up to the first part if second order were exact.", "Orbital moments are means over a site's atoms, projected on orthogonalised (Löwdin) atomic orbitals, in second variation, and positive where parallel to the atom's spin.", "The dipolar part is summed over the spin density of the run without spin–orbit coupling. It leaves out each atom's field on itself, taking an atom to be all the points that lie nearest to it.", "In its projected form, r²SCAN sees the spin density only along the direction that is being tested, so a tilt of the spins away from that direction has no exchange field.", "The moments in this calculation differ from the ground state's by up to 0.10 μB, so it may be in another electronic state, with another anisotropy.", "The finest k-mesh has 11,664 points. The directions' energies are summed on it by tetrahedra, which have no smearing but converge more slowly with the k-mesh. The density, the spin and orbital moments and the elements' shares have a Gaussian smearing of 0.1 eV. The PAW data and the cutoff, of 561 eV, are the defaults of the DFT code.", "The remaining notes are on the crystal's structure and ground state.", "DFT often gives a metal weak moments that the real one lacks, so this one's may not be real."]}, "run_times": {"this_property": ["r²SCAN single point (6 atoms, 432 k-points, spin-polarised): 20 s on 4 vCPUs (Intel Xeon).", "NumPy and SciPy, dipolar sum over the spin density: 3 s on 4 vCPUs (Intel Xeon).", "r²SCAN single point with force-theorem magnetic anisotropy, continued from the converged state, 2 runs (6 atoms, 432 k-points, spin-polarised): 1.8 min (3,456-point k-mesh for the non-self-consistent bands) and 4.4 min (11,664-point k-mesh for the non-self-consistent bands) on 4 vCPUs (Intel Xeon).", "Together these used 26 vCPU-minutes."]}}